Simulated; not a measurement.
{"material": "ErH₂ on AlGaN₂(000-1)", "family": "contacts to nitride semiconductors", "design": {"semiconductor": "AlGaN2", "face": "(000-1)", "contact": "ErH2"}, "name": "ErH₂ on AlGaN₂(000-1)", "semiconductor": "AlGaN2", "semiconductor_face": "(000-1)", "contact": "ErH2", "contact_structure": "relaxed from COD 9009012", "contact_space_group": "Fm-3m", "spin": "none, so any magnetic order is left out", "terminating_element": null, "segregated_element": null, "method": "Periodic cells of alternating semiconductor and contact, each with two interfaces and its own orientation of the contact, which takes the strain. The learned potential PET-MAD chose each cell's endings and arrangement. Our DFT code then relaxed all but the semiconductor's middle in r²SCAN (PAW, 480 eV). A barrier joins r²SCAN's Fermi level to the bulk's HSE06 band edges through the electrostatic potential in that middle, with spin–orbit coupling in the valence edge. It is the named face's, and the interface energy is the mean of that face's and the opposite one's. The interface energy is against the bulk semiconductor and the strained contact, whose strain energy is the learned potential's, at the chemical potentials given, which are in the middle of any range that is left free, and against the pure element for any added atoms. That with no reservoir has each cell at the potentials that favour it least, of those that the two crystals allow with the difference between the two mixed elements held as given. A relaxation has settled once its forces are under 0.12 eV/Å and the next step promises under 0.03 eV, or once they are under 0.35 eV/Å and two steps have gained under 0.03 eV.", "check_against_measurements": {"summary": "This method failed its comparison with measurements on such contacts. Against published electron barriers of 13 contacts on GaN and AlN, it was 1.16 eV off (root mean square), though studies of n-type and p-type layers differ by more than that among themselves. Within one study, the difference between two contacts was 1.00 eV off, which is worse than the 0.42 eV of predicting none. AlGaN₂, BN, most compounds and interface energies are unchecked. That comparison came before the search was made to favour stoichiometric faces, and a rerun of most of its cases was still worse than predicting none. The calculated gaps of GaN and AlN are 3.15 and 5.61 eV, against a measured 3.43 (Liu et al., MRS Proceedings) and 6.02 (Physical Review B 82, 075208, 2010). So these values are this method's, and aren't known to be a real contact's.", "properties": {}}, "known_limit": "Where our DFT code holds a lanthanide's 4f shell in the core, it uses pslibrary's PAW files with an added f projector. That projector was set by agreement with VASP, so a repeat in VASP isn't wholly independent.", "notes": ["with one cell, the barrier is that of the arrangement found, and another search could give a different one", "across this face the ordered alloy is a stack of pure planes, and each face is tried with only three of its four endings, so which parent compound's layer the contact meets, and a surplus of up to a plane, needn't be a preference", "on this polar face the barrier is rough, as the potential's slope in the semiconductor's middle is followed in a straight line to the face", "the 4f electrons of Er are held in the core, as for a trivalent atom", "every interface is clean and at 0 K; the search lets the outer 3 to 4 Å of each crystal mix, which for a reactive metal can take up most or all of the contact, as that may be only 11 Å thick", "the search is short and can miss the lowest arrangement, and the barriers have no image lowering or band bending", "the k-mesh is shifted to leave out the zone's centre, so states at a band's very edge aren't sampled; a negative barrier means that the Fermi level lies in the band, and its size is rough", "VASP supplied the band edges' small steps from the k-mesh to the true extrema, and the spin–orbit shift", "the learned potential was given Y in place of Er", "the two mixed elements' chemical potentials differ as the energies of formation of AlN and GaN do, or as nearly as the contact allows", "in choosing the cells, any more or less N than a stoichiometric face has was priced at whichever end of the semiconductor's range of chemical potentials favours it least", "AlGaN₂ is an ordered crystal, which stands for the alloy with equal parts", "the search could add or remove outer atoms, so the element that meets the contact needn't be the one that usually ends this face"], "electron_barrier_eV": 1.0, "hole_barrier_eV": 3.18, "hse06_band_gap_eV": 4.18, "interface_energy_J_per_m2": 0.59, "interface_energy_with_no_reservoir_J_per_m2": 1.32, "values_are": "means over the cells", "cells_without_a_result": 0, "barrier_standard_error_eV": 0.27, "barrier_standard_error_is": "from the 0.27 eV by which such a contact's cells usually scatter", "chemical_potentials_against_the_elements_eV": {"Al": -2.6, "Ga": -0.65, "N": -0.65, "Er": -1.21, "H": -0.61}, "cells": [{"contact_face": "(111)", "contact_strains_percent": [0.7, 0.7], "area_angstrom2": 34.3, "formula": "H27Al16Er15Ga16N34", "electron_barrier_eV": 1.0, "hole_barrier_eV": 3.18, "interface_energy_J_per_m2": 0.59, "rough_electron_barrier_at_the_opposite_face_eV": 2.76, "k_mesh": [6, 6, 1], "largest_force_eV_per_angstrom": 0.097, "relaxation_settled": true, "thickest_mixed_layer_angstrom": 0.5, "contact_atoms": 42, "contact_atoms_over_3.6_angstrom_from_the_semiconductors": 27, "structure_from_the_learned_potential": {"lattice_angstrom": [[6.291, 0.0, 0.0], [3.145, 5.448, 0.0], [-3.182, -2.326, 35.926]], "species": ["Er", "Er", "Er", "H", "H", "H", "H", "H", "H", "Er", "Er", "H", "N", "N", "Er", "Ga", "Ga", "N", "N", "N", "N", "Ga", "Ga", "Al", "Al", "Al", "Al", "N", "N", "N", "N", "Ga", "Ga", "Ga", "Ga", "N", "N", "N", "N", "Al", "Al", "Al", "Al", "N", "N", "N", "N", "Ga", "Ga", "Ga", "Ga", "N", "N", "N", "N", "Al", "Al", "Al", "Al", "N", "N", "N", "N", "Ga", "Ga", "Ga", "Ga", "N", "N", "N", "N", "Al", "Al", "Al", "Al", "N", "N", "N", "N", "Er", "Er", "Er", "H", "H", "H", "H", "H", "H", "H", "H", "Er", "Er", "Er", "H", "H", "H", "H", "H", "H", "Er", "Er", "Er", "H", "H", "H", "H", "H", "H"], "cartesian_positions_angstrom": [[5.841, 4.981, -14.115], [2.65, 3.169, -14.198], [5.799, 1.39, -14.118], [6.869, 3.173, -13.39], [3.728, 5.016, -13.44], [3.696, 1.366, -13.315], [2.594, 3.156, -12.134], [5.902, 4.866, -11.819], [5.752, 1.474, -11.834], [3.728, 5.054, -11.175], [3.551, 1.51, -10.94], [8.052, 6.15, -9.51], [1.547, 1.099, -9.964], [3.052, 3.47, -9.906], [7.182, 3.076, -10.704], [1.565, 0.936, -8.031], [3.138, 3.611, -8.005], [6.269, 5.479, -7.29], [7.864, 2.723, -7.267], [4.704, 2.717, -7.279], [3.187, 5.423, -7.297], [4.752, 0.885, -7.846], [6.281, 3.647, -7.868], [0.02, -0.011, -5.389], [7.868, 2.722, -5.371], [6.282, 5.458, -5.37], [4.713, 2.723, -5.366], [4.725, 0.9, -4.832], [6.287, 3.636, -4.823], [1.572, 0.908, -4.808], [3.148, 3.63, -4.811], [4.718, 0.908, -2.846], [6.291, 3.632, -2.846], [1.573, 0.908, -2.846], [3.145, 3.632, -2.846], [0.0, 0.0, -2.178], [7.864, 2.724, -2.178], [6.291, 5.448, -2.178], [4.718, 2.724, -2.178], [0.0, 0.0, -0.286], [7.864, 2.724, -0.286], [6.291, 5.448, -0.286], [4.718, 2.724, -0.286], [4.718, 0.908, 0.286], [6.291, 3.632, 0.286], [1.573, 0.908, 0.286], [3.145, 3.632, 0.286], [4.718, 0.908, 2.252], [6.291, 3.632, 2.252], [1.573, 0.908, 2.252], [3.145, 3.632, 2.252], [0.0, 0.0, 2.919], [7.864, 2.724, 2.919], [6.291, 5.448, 2.919], [4.718, 2.724, 2.919], [-0.0, -0.002, 4.803], [7.863, 2.727, 4.803], [6.295, 5.448, 4.803], [4.719, 2.724, 4.805], [4.721, 0.908, 5.398], [6.29, 3.634, 5.399], [1.573, 0.908, 5.384], [3.144, 3.63, 5.398], [1.573, 0.91, 7.32], [3.146, 3.622, 7.346], [4.727, 0.914, 7.346], [6.28, 3.639, 7.348], [3.161, 5.446, 8.025], [7.852, 2.714, 8.025], [3.14, 0.018, 8.026], [4.717, 2.724, 8.033], [3.173, 5.4, 9.883], [7.807, 2.733, 9.884], [3.176, 0.048, 9.887], [4.719, 2.723, 9.918], [6.273, 3.668, 10.511], [4.755, 0.903, 10.524], [3.124, 3.604, 10.528], [1.574, 0.912, 10.725], [2.65, 2.662, 12.583], [5.767, 4.472, 12.598], [5.765, 0.862, 12.6], [4.729, 2.67, 12.78], [7.872, 4.477, 12.854], [6.877, 2.581, 13.448], [3.727, 4.567, 13.451], [3.583, 0.847, 13.452], [2.652, 2.71, 14.889], [5.8, 4.446, 14.9], [5.728, 0.855, 14.898], [3.659, 0.855, 15.744], [6.833, 2.652, 15.743], [3.688, 4.498, 15.742], [4.727, 2.67, 16.47], [7.872, 4.486, 16.468], [1.58, 0.852, 16.485], [3.678, 0.857, 17.981], [6.821, 2.67, 17.982], [3.676, 4.492, 17.981], [4.723, 2.677, 18.748], [7.868, 4.478, 18.748], [1.587, 0.854, 18.755], [5.774, 4.487, 19.54], [5.77, 0.854, 19.481], [2.63, 2.67, 19.541], [4.731, 2.692, 21.018], [7.863, 4.464, 21.013], [1.586, 0.864, 21.022]]}, "structure_relaxed_in_r2scan": {"lattice_angstrom": [[6.291, 0.0, 0.0], [3.145, 5.448, 0.0], [-3.365, -2.271, 35.46]], "species": ["Er", "Er", "Er", "H", "H", "H", "H", "H", "H", "Er", "Er", "H", "N", "N", "Er", "Ga", "Ga", "N", "N", "N", "N", "Ga", "Ga", "Al", "Al", "Al", "Al", "N", "N", "N", "N", "Ga", "Ga", "Ga", "Ga", "N", "N", "N", "N", "Al", "Al", "Al", "Al", "N", "N", "N", "N", "Ga", "Ga", "Ga", "Ga", "N", "N", "N", "N", "Al", "Al", "Al", "Al", "N", "N", "N", "N", "Ga", "Ga", "Ga", "Ga", "N", "N", "N", "N", "Al", "Al", "Al", "Al", "N", "N", "N", "N", "Er", "Er", "Er", "H", "H", "H", "H", "H", "H", "H", "H", "Er", "Er", "Er", "H", "H", "H", "H", "H", "H", "Er", "Er", "Er", "H", "H", "H", "H", "H", "H"], "cartesian_positions_angstrom": [[6.036, 4.926, -14.028], [2.846, 3.108, -14.117], [5.969, 1.35, -14.011], [7.063, 3.117, -13.26], [3.918, 4.972, -13.352], [3.878, 1.327, -13.261], [2.822, 3.115, -12.099], [6.148, 4.898, -11.803], [5.882, 1.276, -11.783], [4.022, 4.986, -11.104], [3.708, 1.592, -10.789], [8.108, 6.139, -9.437], [1.71, 1.104, -9.953], [3.076, 3.536, -9.875], [7.362, 3.051, -10.718], [1.59, 0.952, -7.997], [3.123, 3.618, -7.959], [6.274, 5.454, -7.276], [7.833, 2.743, -7.268], [4.698, 2.716, -7.263], [3.201, 5.435, -7.272], [4.749, 0.879, -7.801], [6.229, 3.646, -8.06], [0.018, -0.006, -5.38], [7.848, 2.731, -5.391], [6.276, 5.444, -5.384], [4.712, 2.728, -5.379], [4.721, 0.901, -4.811], [6.28, 3.634, -4.793], [1.573, 0.914, -4.793], [3.14, 3.632, -4.796], [4.718, 0.908, -2.846], [6.291, 3.632, -2.846], [1.573, 0.908, -2.846], [3.145, 3.632, -2.846], [0.0, 0.0, -2.178], [7.864, 2.724, -2.178], [6.291, 5.448, -2.178], [4.718, 2.724, -2.178], [0.0, 0.0, -0.286], [7.864, 2.724, -0.286], [6.291, 5.448, -0.286], [4.718, 2.724, -0.286], [4.718, 0.908, 0.286], [6.291, 3.632, 0.286], [1.573, 0.908, 0.286], [3.145, 3.632, 0.286], [4.718, 0.908, 2.252], [6.291, 3.632, 2.252], [1.573, 0.908, 2.252], [3.145, 3.632, 2.252], [0.0, 0.0, 2.919], [7.864, 2.724, 2.919], [6.291, 5.448, 2.919], [4.718, 2.724, 2.919], [-0.001, -0.005, 4.804], [7.862, 2.725, 4.804], [6.294, 5.447, 4.804], [4.719, 2.722, 4.807], [4.722, 0.906, 5.392], [6.289, 3.633, 5.392], [1.573, 0.906, 5.375], [3.144, 3.627, 5.391], [1.574, 0.905, 7.317], [3.147, 3.613, 7.348], [4.731, 0.912, 7.348], [6.278, 3.635, 7.349], [3.165, 5.436, 8.001], [7.849, 2.708, 8.003], [3.143, 0.016, 8.003], [4.719, 2.719, 8.024], [3.173, 5.385, 9.875], [7.802, 2.728, 9.879], [3.182, 0.045, 9.88], [4.72, 2.717, 9.936], [6.28, 3.676, 10.483], [4.767, 0.885, 10.487], [3.112, 3.593, 10.49], [1.573, 0.904, 10.695], [2.671, 2.682, 12.556], [5.752, 4.473, 12.564], [5.76, 0.908, 12.559], [4.73, 2.693, 12.472], [7.871, 4.505, 12.893], [6.811, 2.644, 13.32], [3.724, 4.52, 13.325], [3.644, 0.908, 13.323], [2.642, 2.742, 14.792], [5.821, 4.464, 14.799], [5.723, 0.85, 14.796], [3.629, 0.894, 15.573], [6.827, 2.634, 15.579], [3.726, 4.536, 15.574], [4.728, 2.685, 16.25], [7.875, 4.503, 16.23], [1.583, 0.871, 16.311], [3.684, 0.873, 17.753], [6.824, 2.678, 17.761], [3.685, 4.502, 17.754], [4.724, 2.693, 18.497], [7.873, 4.498, 18.485], [1.598, 0.862, 18.491], [5.783, 4.493, 19.231], [5.777, 0.87, 19.154], [2.627, 2.686, 19.223], [4.747, 2.688, 20.723], [7.862, 4.469, 20.71], [1.588, 0.877, 20.719]]}}], "notes_on_the_results": {"notes": ["the search could add or remove atoms at the chemical potentials given, as if from a reservoir, and the interface energy includes what that gained; had the two crystals been their only source, with pure elements left over or the alloy's proportions shifted, the same cells would give 1.32 J/m², or less if those elements reacted in turn"]}, "run_times": ["structure search with the learned potential PET-MAD (108 atoms): 717 s on 16 vCPUs (AMD EPYC).", "r²SCAN relaxation in our DFT code (108 atoms): 484 s on 16 vCPUs (Intel Xeon).", "r²SCAN single point in our DFT code (108 atoms): 393 s on 16 vCPUs (Intel Xeon)."]}